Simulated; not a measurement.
{"formula": "La2NiGa12", "space_group": "P4/nbm", "property": "plasma frequency and Fermi velocity", "method": {"name": "r²SCAN", "program": "The DFT code and BoltzTraP2 26.3.1", "known_error": "In our tests on 28 metals, its plasma frequencies missed the measured ones by 13% in the median and were mostly too high, most of all in the magnets Fe and FeSn, at 1.7 and 2.6 times the measured."}, "notes": ["BoltzTraP2 interpolated the bands from 1672 irreducible k-points. The sums over the Fermi surface are at 300 K, without spin–orbit coupling. The plasma frequency is Drude's, unscreened. All electrons are taken to have one mean free path λ, which isn't calculated. Correlations that make electrons heavier are left out."], "values": {"plasma_frequency_eV": 3.85, "rms_fermi_velocity_1e5_m_per_s": 6.87, "resistivity_times_mean_free_path_1e-16_ohm_m2": 26.4, "lowest_plasma_frequency_eV": 2.26, "highest_plasma_frequency_eV": 4.44, "resistivity_times_mean_free_path_along_best_axis_1e-16_ohm_m2": 20.7, "resistivity_times_mean_free_path_along_worst_axis_1e-16_ohm_m2": 59.3}, "structure": {"origin_choice": 2, "cell": {"a": 6.066, "c": 15.443}, "sites": [["La", "4h", 0.75, 0.25, 0.2427], ["Ni", "2c", 0.75, 0.25, 0], ["Ga", "4g", 0.25, 0.25, 0.1795], ["Ga", "4g", 0.25, 0.25, 0.3394], ["Ga", "8m", 0.0003, 0.9997, 0.0823], ["Ga", "8m", 0.0643, 0.9357, 0.5724]], "relaxed_in": "r²SCAN", "starting_structure": "a measured one from the Crystallography Open Database"}, "ground_state": {"method": "r²SCAN", "program": "dft", "energy_above_hull_meV_per_atom": 2, "magnetic_order": "none"}, "notes_on_the_results": {"notes": ["The plasma frequency is 4.44 eV in the ab plane and 2.26 along c, with a root mean square of 3.85. On their own k-mesh, these sums have 0.23 states per eV and atom at the Fermi level.", "The resistivity times λ is 20.7 × 10⁻¹⁶ Ω m² in the ab plane and 59.3 along c, with a harmonic mean of 26.4."]}, "run_times": {"this_property": ["r²SCAN single point with band energies, 12 runs (30 atoms, 100 k-points): from 25 s (bands at 24 k-points) to 5.0 min (bands at 836 k-points) on 16 vCPUs (AMD EPYC), summing to 30 min.", "BoltzTraP2, band interpolation and Boltzmann transport, 6 runs (30 atoms): from 5 s (14 bands, 24 irreducible k-points) to 26 s (14 bands, 1,672 irreducible k-points) on 4 vCPUs (AMD EPYC), summing to 65 s.", "Together these used 8.2 vCPU-hours."]}}